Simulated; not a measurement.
{"what": "The least recoil energy that knocks F off a surface, as in sputtering and in the ion step of plasma atomic layer etching", "surface": "Si₀.₅Ge₀.₅(100)-(2×1), with one H on each dimer atom, then modified (added HF: 4 in the cell, or 3.3 per nm²)", "kick": "It's given to the F atom, along the outward normal.", "series": "Other records change the material, its ending, the modifier, its coverage, the kicked atoms or the angle.", "method": "Born–Oppenheimer molecular dynamics in plane-wave PAW DFT, with r²SCAN in VASP, a cutoff of 400 eV and no dipole correction. It has a shifted 2×2 mesh, Gaussian smearing of 0.08 eV, whose free energy it follows, and the PAW files F, Ge, H and Si.", "search": "The kicked atoms are given one common velocity, and the rest start still, at 0 K. Velocity Verlet moves them on VASP's forces, with no thermostat and a time step that keeps each move under about 0.1 Å. As bonds stretch, the electrons are solved again from spin-polarised starts, and a lower state is taken. A trial near the threshold then goes back to about where that state became the lower. The energy that it still gains is added to the outward motion of the kicked atoms and their ligands. A trial ends once the leading atom has turned back, or has come clear, with whatever it carries, by 2.5 Å more than the covalent radii's sum and at least 4 Å, or by 0.8 Å less once it's over the whole slab and pulled by under 0.2 eV/Å. One that does neither in 1.6 ps or 700 steps, or that nears the slab's next image, counts as not leaving. One that is clear counts as leaving if it has energy to spare. That is its kinetic energy along the normal, less the binding that remains and the numerical drift of the total energy, of which a hot molecule, or one with atoms that weren't kicked, is charged only its rise's share. The binding comes from the slab and the fragment calculated apart, each neutral and as it stands. Kicks are tried until one that takes it off and one that doesn't lie within 6%. That assumes that a stronger kick never does less, which can fail where the atom runs into others or can take them with it. Where that seemed likely, a weaker kick was tried too.", "limits": "This is one site and one direction, and counts only the first flight. What leaves is taken to be neutral, and the electrons stay in their lowest state that was found. Their total spin is free to change, which a real flight may be too quick for, and would then cost more. There are no vibrations, which would spread the threshold, and no spin–orbit coupling, which would lower it for a heavy open-shell atom. It isn't the ion energy at which sputtering begins, since an ion passes on only part of its energy, and that has to be turned outwards.", "check_against_measurements": "Three thresholds in r²SCAN were checked against electron-beam damage. A threshold's largest part is the energy to free an atom, which was checked by 24 elements' cohesive energies, without zero-point or spin–orbit terms. In r²SCAN those are a mean of 0.36 eV (6%) off, and the differences between elements 0.51 eV (25%), of which 94% have the right sign. The three thresholds meet the marks that were set beforehand, and those differences miss theirs, of 20%. Neither check has a surface of this sort, so it's unchecked.", "slab": "F₄Ge₂₈H₂₈Si₂₈, over 122 Å². The slab was cut from the bulk crystal, with 7 atomic layers and an H-capped back. The lowest 2 layers and their H are held. Of the surface before its modification: The alloy is one random arrangement, with each layer half Ge and every dimer Si–Ge, whereas Ge gathers at a real face. The modified layer is the lowest, in r²SCAN+rVV10 in our DFT code, of those that learned potentials proposed after 6,158 trial structures. A plasma leaves a layer that is less ordered, and often thicker. Its lattice is r²SCAN+rVV10's, from our DFT code. Its free atoms were relaxed in r²SCAN in VASP, to a largest force of 0.03 eV/Å.", "threshold_in_r²SCAN": {"eV": 8.17, "between_eV": [7.768, 8.195], "found": "where the spare energy vanishes, by interpolation", "the_F_leaves_just_above_it_as": "F", "ratio_to_the_frozen_removal_energy": 1.22}, "the_kicked_atoms": {"about": "In r²SCAN, before the kick. Bonds are judged by distance, up to 1.25 times the covalent radii's sum, but none is counted between a compound's cations, and only one for an H on a non-metal. Bader's charges scatter by about 0.1 e between like atoms, and divide a bond between the host's own atoms unreliably.", "kicked_mass_Da": 19.0, "depth_of_the_F_under_the_highest_atom_Å": 0.0, "bonds_to_the_rest_Å": {"F–Si": [1.59]}, "Bader_charges_e": {"the_kicked_F": -0.84, "mean_of_the_atoms_that_hold_it": {"Si": 2.45}}, "the_slab's_gap_on_these_k_points_eV": 1.88}, "frozen_removal_energy": {"about": "The energy to take the kicked atoms far away with every atom frozen, theirs and the slab's, as single points on the r²SCAN structure. The slab and the free atoms are each neutral, and each the lowest that a few starting spins led to. The other methods start from r²SCAN's electronic states, and only rVV10 has long-range dispersion. Nothing relaxes, so it's more than a desorption energy.", "eV": {"r²SCAN": 6.7, "r²SCAN+rVV10": 6.73, "PBEsol": 7.0, "RPBE": 6.38, "HSE06": 6.57}, "the_methods": "agree that it costs energy", "spread_eV": 0.62, "spread_%_of_r²SCAN's": 9.3, "moments_in_r²SCAN_μB": {"free F": 1, "the slab that is left": 1.0}}, "trials_in_r²SCAN": [{"kick_eV": 6.603, "outcome": "the F turned back", "after_fs": 227, "steps_calculated": 157, "highest_rise_Å": 2.09, "gained_by_changes_of_spin_state_eV": 0.02, "drift_of_the_total_energy_%_of_the_kick": 4.8}, {"kick_eV": 7.16, "outcome": "F₃Si comes clear, but would fall back", "after_fs": 153, "steps_calculated": 104, "highest_rise_Å": 2.28, "kinetic_energy_along_the_normal_eV": 0.11, "binding_that_remains_eV": 0.13, "spare_eV": -0.05, "gained_by_changes_of_spin_state_eV": 0.01, "drift_of_the_total_energy_%_of_the_kick": 2.4}, {"kick_eV": 7.554, "outcome": "F₃Si comes clear, but would fall back", "after_fs": 171, "steps_calculated": 127, "highest_rise_Å": 3.11, "kinetic_energy_along_the_normal_eV": 0.22, "binding_that_remains_eV": 0.3, "spare_eV": -0.13, "gained_by_changes_of_spin_state_eV": 0.03, "drift_of_the_total_energy_%_of_the_kick": 2.3}, {"kick_eV": 7.768, "outcome": "F comes clear, but would fall back", "after_fs": 128, "steps_calculated": 92, "highest_rise_Å": 3.4, "kinetic_energy_along_the_normal_eV": 0.0, "binding_that_remains_eV": 0.64, "spare_eV": -0.7, "gained_by_changes_of_spin_state_eV": 0.04, "drift_of_the_total_energy_%_of_the_kick": 0.9}, {"kick_eV": 8.195, "outcome": "F leaves", "after_fs": 82, "steps_calculated": 62, "highest_rise_Å": 3.67, "kinetic_energy_along_the_normal_eV": 0.69, "binding_that_remains_eV": 0.61, "spare_eV": 0.04, "gained_by_changes_of_spin_state_eV": 0.02, "drift_of_the_total_energy_%_of_the_kick": 0.5}, {"kick_eV": 9.679, "outcome": "F leaves", "after_fs": 54, "steps_calculated": 41, "highest_rise_Å": 3.52, "kinetic_energy_along_the_normal_eV": 2.7, "binding_that_remains_eV": 0.59, "spare_eV": 2.05, "gained_by_changes_of_spin_state_eV": 0.06, "drift_of_the_total_energy_%_of_the_kick": 0.6}], "the_slowest_flight_that_left": {"about": "In r²SCAN, after the kick of 8.195 eV. The rise, the kinetic energy and the pull are along the normal, for the centre of mass of the kicked atoms with any ligands that hung on them, less any that have broken away. Their moment is that within the PAW spheres, which hold only part of it.", "columns": ["fs", "rise_Å", "kinetic_energy_eV", "the_cell's_potential_energy_eV", "pull_back_eV_per_Å", "moment_μB"], "rows": [[6.14, 0.54, 6.45, 1.71, 4.43, 0.0], [13.36, 1.06, 4.3, 3.54, 3.56, 0.0], [22.06, 1.58, 2.75, 4.78, 2.56, 0.0], [31.06, 2.01, 1.88, 5.53, 1.55, 0.38], [44.56, 2.54, 1.25, 6.22, 0.87, 0.48], [59.56, 3.03, 0.93, 6.59, 0.48, 0.53], [76.06, 3.51, 0.74, 6.75, 0.35, 0.55]], "hardest_pull_eV_per_Å": 4.43, "at_a_rise_of_Å": 0.54, "as_F_comes_clear": {"angle_from_the_normal_deg": 27, "kinetic_energy_of_its_sideways_motion_eV": 0.18, "kinetic_energy_of_the_slab_eV": 0.6, "largest_move_of_an_atom_of_the_slab_Å": 1.02}}, "least_energy_of_a_particle_that_could_give_the_kick": {"about": "By the kinematics of one elastic head-on collision, from the r²SCAN threshold. They hold only for one direct hit from behind the atom, as by an electron that has crossed a thin foil, and aren't thresholds for a plasma's ions.", "an_ion_eV": {"He": 14.2, "Ne": 8.18, "Ar": 9.35, "Kr": 13.6, "Xe": 18.5}, "an_electron_keV": 66.4}, "tests_of_the_method": {"The frozen removal energy in r²SCAN on a Γ-centred 3×3 mesh": {"eV": 6.7, "difference_eV": 0.0, "difference_%": 0.0}, "The frozen removal energy in r²SCAN with harder or semicore PAW files at 600 eV": {"eV": 6.71, "difference_eV": 0.02, "difference_%": 0.2}}, "structure": {"about": "In Å, with atoms counted from 0.", "cell": [[11.067, 0.0, 0.0], [0.0, 11.067, 0.0], [0.0, 0.0, 26.4]], "symbols": ["Si", "Si", "Ge", "Si", "Ge", "Si", "Ge", "Ge", "Ge", "Si", "Ge", "Si", "Si", "Si", "Ge", "Ge", "H", "H", "H", "H", "H", "H", "H", "H", "H", "H", "H", "H", "H", "H", "H", "H", "Si", "Ge", "Ge", "Si", "Ge", "Si", "Si", "Ge", "Si", "Ge", "Si", "Ge", "Si", "Ge", "Ge", "Si", "Ge", "Si", "Si", "Ge", "Si", "Ge", "Ge", "Si", "Ge", "Si", "Si", "Ge", "Ge", "Ge", "Si", "Si", "Si", "Ge", "Si", "Ge", "Si", "Ge", "Si", "Ge", "H", "H", "H", "F", "H", "F", "H", "H", "H", "F", "H", "H", "H", "H", "F", "H"], "positions": [[8.3, 5.533, 2.959], [0.0, 8.3, 2.959], [8.3, 0.0, 2.959], [0.0, 2.767, 2.959], [2.767, 5.533, 2.959], [5.533, 8.3, 2.959], [2.767, 0.0, 2.959], [5.533, 2.767, 2.959], [9.683, 4.15, 4.343], [1.383, 6.917, 4.343], [9.683, 9.683, 4.343], [1.383, 1.383, 4.343], [4.15, 4.15, 4.343], [6.917, 6.917, 4.343], [4.15, 9.683, 4.343], [6.917, 1.383, 4.343], [7.483, 4.721, 2.046], [9.133, 6.326, 2.044], [0.831, 9.102, 2.049], [10.237, 7.505, 2.044], [7.467, 10.225, 2.018], [9.121, 0.841, 2.006], [10.257, 1.954, 2.036], [0.807, 3.582, 2.037], [3.584, 6.371, 2.0], [1.93, 4.685, 2.029], [6.342, 9.119, 2.042], [4.724, 7.488, 2.036], [1.928, 10.234, 2.017], [3.598, 0.842, 2.015], [6.372, 3.599, 2.017], [4.704, 1.916, 2.021], [0.029, 5.539, 5.702], [2.723, 8.288, 5.751], [11.074, 0.024, 5.764], [2.746, 2.793, 5.669], [5.547, 5.533, 5.726], [8.275, 8.277, 5.695], [5.532, 11.067, 5.706], [8.334, 2.753, 5.789], [1.375, 4.147, 7.052], [4.147, 6.92, 7.184], [1.362, 9.681, 7.126], [4.135, 1.393, 7.046], [6.967, 4.191, 7.099], [9.663, 6.896, 7.083], [6.891, 9.662, 7.093], [9.73, 1.398, 7.194], [2.73, 5.464, 8.551], [5.523, 8.324, 8.559], [2.76, 11.03, 8.401], [5.585, 2.821, 8.427], [8.28, 5.533, 8.501], [11.026, 8.317, 8.528], [8.31, 11.047, 8.53], [0.095, 2.775, 8.473], [4.193, 4.085, 9.951], [6.873, 6.876, 9.843], [4.122, 9.758, 9.846], [6.86, 1.374, 9.91], [9.737, 4.15, 9.852], [1.371, 6.937, 9.961], [9.58, 9.606, 9.927], [1.52, 1.397, 9.772], [5.394, 5.697, 11.21], [8.079, 8.345, 11.25], [5.009, 0.457, 11.115], [8.328, 2.753, 11.274], [11.128, 5.459, 11.275], [2.535, 8.647, 11.245], [-1.649, 12.624, 13.009], [3.285, 2.19, 11.173], [10.373, 10.421, 10.876], [7.457, 3.726, 12.093], [5.37, 11.12, 12.502], [-0.071, 12.497, 12.889], [8.784, 7.627, 12.408], [-1.919, 13.327, 14.406], [1.449, 9.692, 11.576], [7.042, 9.311, 11.853], [0.612, 11.65, 10.605], [-2.202, 11.138, 13.144], [10.376, 6.095, 12.384], [2.874, 2.496, 12.619], [4.397, 6.691, 11.673], [3.102, 8.163, 12.587], [12.145, 4.424, 11.996], [6.041, 5.151, 12.427]], "held_atoms": [0, 1, 2, 3, 4, 5, 6, 7, 8, 9, 10, 11, 12, 13, 14, 15, 16, 17, 18, 19, 20, 21, 22, 23, 24, 25, 26, 27, 28, 29, 30, 31], "kicked_atoms": [77], "direction_of_the_kick": [0, 0, 1], "moves_of_over_0.2_Å_by_the_end_of_the_trial_at_8.195_eV": {"Si 70": [-0.12, 0.18, 1.0], "F 75": [-0.14, 0.25, 0.69], "F 77": [0.38, -0.87, 3.67], "F 81": [-0.13, 0.17, 0.58]}}, "run_times": ["r²SCAN relaxation in VASP (88 atoms): 722 s on 32 vCPUs (AMD EPYC).", "single point in VASP (r²SCAN), 12 runs (84 to 88 atoms): 68 to 992 s each on 32 vCPUs (AMD EPYC, Intel Xeon).", "single points of a free atom or molecule in VASP, in several spin states (r²SCAN), 5 runs (1 to 4 atoms): 45 to 84 s each on 16 vCPUs (AMD EPYC, Intel Xeon).", "a leg of a r²SCAN trajectory in VASP, 17 runs (88 atoms): 1,045 to 5,328 s each on 32 vCPUs (AMD EPYC, Intel Xeon).", "single points in VASP (r²SCAN, r²SCAN+rVV10, PBEsol, RPBE), 2 runs (87 to 88 atoms): 142 to 257 s each on 32 vCPUs (Intel Xeon).", "single points of a free atom or molecule in VASP, in several spin states (r²SCAN, r²SCAN+rVV10, PBEsol, RPBE) (1 atoms): 59 s on 16 vCPUs (AMD EPYC).", "r²SCAN single point in VASP, with Bader's charges by critic2 (88 atoms): 105 s on 32 vCPUs (Intel Xeon).", "single points in VASP (r²SCAN, HSE06), 2 runs (87 to 88 atoms): 1,118 to 1,601 s each on 32 vCPUs (Intel Xeon).", "single points of a free atom or molecule in VASP, in several spin states (r²SCAN, HSE06) (1 atoms): 47 s on 16 vCPUs (AMD EPYC)."]}